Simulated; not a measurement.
{"series": "the In vacancy in a stack of Al₂O₃ on As-terminated In₀.₅Ga₀.₅As(001), by its depth at interface 2, the lower As-terminated (001) face of In₀.₅Ga₀.₅As under Al₂O₃", "what_changes": "its depth, and with it the local bonds and strain, and the potential of any built-in field, which in a glass is an accident of this small cell", "about": "These values are gathered from the members' own records, and the series may have further members that aren't given here. A pair of members is compared in the methods that have both. The methods disagree on it if two put it in opposite orders, each by more than any stated margin, and it's otherwise too close to tell if one is within that margin. Signs are counted likewise. A percentage is null where the mean size is within the margin. Agreement between methods doesn't show that they're right.", "quantities": [{"quantity": "the level +1/0, in eV over the valence edge of In₀.₅Ga₀.₅As", "methods_and_checks": ["Plane-wave PAW DFT, with waves that fade out about a cutoff of 510 eV and end at 561, the one k-point (¼, ¼, ¼) and 0.01 eV of Gaussian smearing. The meta-GGA r²SCAN and the screened hybrid HSE06 each relaxed all the atoms, at a fixed lattice. Each cell is a periodic stack of 200 to 350 atoms or so, and a charge's images are corrected for in a model of layered dielectrics. Each charge has the lowest form that a search found near that site with the charge kept at the defect. Where a level lies outside the stack's gap, one of its charges is only metastable, and may lie several eV over a form that gives its carrier to the bands. A layer's band edges are calculated apart, in the same functional on a k-mesh, and lined up by the potential at its inner atoms. They are the bulk material's, and lack a thin layer's confinement, though a monolayer's are those of the lone sheet. A crystal's have r²SCAN's shift from spin–orbit coupling, which nothing else has, and a glass's lie in the tails of its bands. Against 10 measured levels of dangling bonds at Si and SiC under SiO₂, HSE06 was 0.58 eV off on average (28% of the gap). That failed our check, as it did no better between like cases than predicting no change. On Si its +1/0 levels were on average 0.31 eV too low (28%), and its 0/−1 levels 0.13 eV too high (12%). On SiC those of a C adatom over a second-layer C, which may not be the measured centre, were 2.01 eV too high (62%). Against 46 measured levels of main-group defects in bulk crystals, placed in the middle of such stacks' channels, HSE06 gave a value for 43, and was 0.13 eV off on average (7% of the gap). That missed our marks, but beat predicting no change between like cases. Against 24 measured levels of transition metals placed likewise, HSE06 was 0.18 eV off on average (13% of the gap). That passed our check. Against 9 measured levels in insulators, which are less surely assigned, HSE06 gave a value for 7, and was 0.54 eV off on average (8% of the insulator's calculated gap), mostly too low. That missed our marks, but beat predicting no change between like cases. Against 36 measured valence offsets at insulators, HSE06 was 0.73 eV off on average (36% of their size), mostly too low. That missed our marks, but beat predicting no change between like cases. HSE06's isotropic hyperfine couplings were a median of 22% from 9 measured ones. That missed our marks, but beat predicting no change between like cases. On Al₂O₃ on As-terminated In₀.₅Ga₀.₅As(001): Its faces' As was allowed to bond to the film's metal but not to O, which sets a large dipole. Seven As atoms there are threefold. In HSE06 the film's bands, and probably its defects' levels with them, lie 1.7 eV lower against the channel than on a cation-terminated (001) face, and the barrier for electrons is 1.1 eV in place of 2.8. Measured barriers are nearer the latter."], "members": [{"member": "2.3 Å into the In₀.₅Ga₀.₅As from interface 2, the lower As-terminated (001) face of In₀.₅Ga₀.₅As under Al₂O₃ (at In9, which was bonded to four As)", "note": "In HSE06 these two charges are never the lowest together. In HSE06's charge +1, 0 and −1 a neighbouring As has moved into the vacant site and left its own, which makes another defect. So a level between such a charge and another joins two different defects. In HSE06 these atoms have left their sites in the clean stack, by up to 1.6 Å: in charge −2 and −3, Al118. The energies and levels of such a charge include that rearrangement. In charge −1 the atoms ended in different forms in HSE06 and r²SCAN, so part of their difference is one of structure.", "HSE06": 0.86, "HISS": 1.06, "TASK": 0.7, "r²SCAN": 0.6}, {"member": "5.4 Å into the In₀.₅Ga₀.₅As from interface 2, the lower As-terminated (001) face of In₀.₅Ga₀.₅As under Al₂O₃ (at In25, which was bonded to four As)", "note": "In HSE06 these two charges are never the lowest together. In HSE06's charge +3, +2 and +1 a neighbouring As has moved into the vacant site and left its own, which makes another defect. So a level between such a charge and another joins two different defects."}, {"member": "8.4 Å into the In₀.₅Ga₀.₅As from interface 2, the lower As-terminated (001) face of In₀.₅Ga₀.₅As under Al₂O₃ (at In41, which was bonded to four As)", "note": "In HSE06 these two charges are never the lowest together. In HSE06's charge +3, +2, +1 and 0 a neighbouring As has moved into the vacant site and left its own, which makes another defect. So a level between such a charge and another joins two different defects. In charge 0 the atoms ended in different forms in HSE06 and r²SCAN, so part of their difference is one of structure. A cell of twice the area moves HSE06's energy of charge +1 by +0.18 eV, so the values aren't converged to better than that.", "HSE06": 0.74, "HISS": 0.96, "TASK": 0.57, "r²SCAN": 0.43}]}, {"quantity": "the level +1/−2, in eV over the valence edge of In₀.₅Ga₀.₅As", "methods_and_checks": ["Plane-wave PAW DFT, with waves that fade out about a cutoff of 510 eV and end at 561, the one k-point (¼, ¼, ¼) and 0.01 eV of Gaussian smearing. The meta-GGA r²SCAN and the screened hybrid HSE06 each relaxed all the atoms, at a fixed lattice. Each cell is a periodic stack of 200 to 350 atoms or so, and a charge's images are corrected for in a model of layered dielectrics. Each charge has the lowest form that a search found near that site with the charge kept at the defect. Where a level lies outside the stack's gap, one of its charges is only metastable, and may lie several eV over a form that gives its carrier to the bands. A layer's band edges are calculated apart, in the same functional on a k-mesh, and lined up by the potential at its inner atoms. They are the bulk material's, and lack a thin layer's confinement, though a monolayer's are those of the lone sheet. A crystal's have r²SCAN's shift from spin–orbit coupling, which nothing else has, and a glass's lie in the tails of its bands. Against 10 measured levels of dangling bonds at Si and SiC under SiO₂, HSE06 was 0.58 eV off on average (28% of the gap). That failed our check, as it did no better between like cases than predicting no change. On Si its +1/0 levels were on average 0.31 eV too low (28%), and its 0/−1 levels 0.13 eV too high (12%). On SiC those of a C adatom over a second-layer C, which may not be the measured centre, were 2.01 eV too high (62%). Against 46 measured levels of main-group defects in bulk crystals, placed in the middle of such stacks' channels, HSE06 gave a value for 43, and was 0.13 eV off on average (7% of the gap). That missed our marks, but beat predicting no change between like cases. Against 24 measured levels of transition metals placed likewise, HSE06 was 0.18 eV off on average (13% of the gap). That passed our check. Against 9 measured levels in insulators, which are less surely assigned, HSE06 gave a value for 7, and was 0.54 eV off on average (8% of the insulator's calculated gap), mostly too low. That missed our marks, but beat predicting no change between like cases. Against 36 measured valence offsets at insulators, HSE06 was 0.73 eV off on average (36% of their size), mostly too low. That missed our marks, but beat predicting no change between like cases. HSE06's isotropic hyperfine couplings were a median of 22% from 9 measured ones. That missed our marks, but beat predicting no change between like cases. On Al₂O₃ on As-terminated In₀.₅Ga₀.₅As(001): Its faces' As was allowed to bond to the film's metal but not to O, which sets a large dipole. Seven As atoms there are threefold. In HSE06 the film's bands, and probably its defects' levels with them, lie 1.7 eV lower against the channel than on a cation-terminated (001) face, and the barrier for electrons is 1.1 eV in place of 2.8. Measured barriers are nearer the latter."], "members": [{"member": "2.3 Å into the In₀.₅Ga₀.₅As from interface 2, the lower As-terminated (001) face of In₀.₅Ga₀.₅As under Al₂O₃ (at In9, which was bonded to four As)", "note": "In HSE06's charge +1, 0 and −1 a neighbouring As has moved into the vacant site and left its own, which makes another defect. So a level between such a charge and another joins two different defects. In HSE06 these atoms have left their sites in the clean stack, by up to 1.6 Å: in charge −2 and −3, Al118. The energies and levels of such a charge include that rearrangement. In charge −1 the atoms ended in different forms in HSE06 and r²SCAN, so part of their difference is one of structure.", "HSE06": 0.72, "HISS": 0.85, "TASK": 0.59, "r²SCAN": 0.58}, {"member": "8.4 Å into the In₀.₅Ga₀.₅As from interface 2, the lower As-terminated (001) face of In₀.₅Ga₀.₅As under Al₂O₃ (at In41, which was bonded to four As)", "note": "In HSE06's charge +3, +2, +1 and 0 a neighbouring As has moved into the vacant site and left its own, which makes another defect. So a level between such a charge and another joins two different defects. In charge 0 the atoms ended in different forms in HSE06 and r²SCAN, so part of their difference is one of structure. A cell of twice the area moves HSE06's energy of charge +1 by +0.18 eV, so the values aren't converged to better than that.", "HSE06": 0.42, "HISS": 0.56, "TASK": 0.22, "r²SCAN": 0.15}], "agreement": {"margin": 0.05, "HISS against HSE06": {"on_each_member's_sign": {"agree": 2, "disagree": 0}, "on_each_pair's_order": {"agree": 1, "disagree": 0}, "mean_difference": 0.135, "mean_absolute_difference_as_percent_of_the_mean_size": 23.7, "mean_absolute_difference_in_changes_between_members_as_percent_of_their_mean_size": 3.3}, "TASK against HSE06": {"on_each_member's_sign": {"agree": 2, "disagree": 0}, "on_each_pair's_order": {"agree": 1, "disagree": 0}, "mean_difference": -0.165, "mean_absolute_difference_as_percent_of_the_mean_size": 28.9, "mean_absolute_difference_in_changes_between_members_as_percent_of_their_mean_size": 23.3}, "r²SCAN against HSE06": {"on_each_member's_sign": {"agree": 2, "disagree": 0}, "on_each_pair's_order": {"agree": 1, "disagree": 0}, "mean_difference": -0.205, "mean_absolute_difference_as_percent_of_the_mean_size": 36.0, "mean_absolute_difference_in_changes_between_members_as_percent_of_their_mean_size": 43.3}}}, {"quantity": "the level 0/−1, in eV over the valence edge of In₀.₅Ga₀.₅As", "methods_and_checks": ["Plane-wave PAW DFT, with waves that fade out about a cutoff of 510 eV and end at 561, the one k-point (¼, ¼, ¼) and 0.01 eV of Gaussian smearing. The meta-GGA r²SCAN and the screened hybrid HSE06 each relaxed all the atoms, at a fixed lattice. Each cell is a periodic stack of 200 to 350 atoms or so, and a charge's images are corrected for in a model of layered dielectrics. Each charge has the lowest form that a search found near that site with the charge kept at the defect. Where a level lies outside the stack's gap, one of its charges is only metastable, and may lie several eV over a form that gives its carrier to the bands. A layer's band edges are calculated apart, in the same functional on a k-mesh, and lined up by the potential at its inner atoms. They are the bulk material's, and lack a thin layer's confinement, though a monolayer's are those of the lone sheet. A crystal's have r²SCAN's shift from spin–orbit coupling, which nothing else has, and a glass's lie in the tails of its bands. Against 10 measured levels of dangling bonds at Si and SiC under SiO₂, HSE06 was 0.58 eV off on average (28% of the gap). That failed our check, as it did no better between like cases than predicting no change. On Si its +1/0 levels were on average 0.31 eV too low (28%), and its 0/−1 levels 0.13 eV too high (12%). On SiC those of a C adatom over a second-layer C, which may not be the measured centre, were 2.01 eV too high (62%). Against 46 measured levels of main-group defects in bulk crystals, placed in the middle of such stacks' channels, HSE06 gave a value for 43, and was 0.13 eV off on average (7% of the gap). That missed our marks, but beat predicting no change between like cases. Against 24 measured levels of transition metals placed likewise, HSE06 was 0.18 eV off on average (13% of the gap). That passed our check. Against 9 measured levels in insulators, which are less surely assigned, HSE06 gave a value for 7, and was 0.54 eV off on average (8% of the insulator's calculated gap), mostly too low. That missed our marks, but beat predicting no change between like cases. Against 36 measured valence offsets at insulators, HSE06 was 0.73 eV off on average (36% of their size), mostly too low. That missed our marks, but beat predicting no change between like cases. HSE06's isotropic hyperfine couplings were a median of 22% from 9 measured ones. That missed our marks, but beat predicting no change between like cases. On Al₂O₃ on As-terminated In₀.₅Ga₀.₅As(001): Its faces' As was allowed to bond to the film's metal but not to O, which sets a large dipole. Seven As atoms there are threefold. In HSE06 the film's bands, and probably its defects' levels with them, lie 1.7 eV lower against the channel than on a cation-terminated (001) face, and the barrier for electrons is 1.1 eV in place of 2.8. Measured barriers are nearer the latter."], "members": [{"member": "2.3 Å into the In₀.₅Ga₀.₅As from interface 2, the lower As-terminated (001) face of In₀.₅Ga₀.₅As under Al₂O₃ (at In9, which was bonded to four As)", "note": "In HSE06 these two charges are never the lowest together. In HSE06's charge +1, 0 and −1 a neighbouring As has moved into the vacant site and left its own, which makes another defect. So a level between such a charge and another joins two different defects. In HSE06 these atoms have left their sites in the clean stack, by up to 1.6 Å: in charge −2 and −3, Al118. The energies and levels of such a charge include that rearrangement. In charge −1 the atoms ended in different forms in HSE06 and r²SCAN, so part of their difference is one of structure.", "HSE06": 0.86, "HISS": 1.08, "TASK": 0.86, "r²SCAN": 0.67}, {"member": "5.4 Å into the In₀.₅Ga₀.₅As from interface 2, the lower As-terminated (001) face of In₀.₅Ga₀.₅As under Al₂O₃ (at In25, which was bonded to four As)", "note": "In HSE06 these two charges are never the lowest together. In HSE06's charge +3, +2 and +1 a neighbouring As has moved into the vacant site and left its own, which makes another defect. So a level between such a charge and another joins two different defects.", "HSE06": 0.08, "TASK": -0.01, "r²SCAN": -0.07}, {"member": "8.4 Å into the In₀.₅Ga₀.₅As from interface 2, the lower As-terminated (001) face of In₀.₅Ga₀.₅As under Al₂O₃ (at In41, which was bonded to four As)", "note": "In HSE06 these two charges are never the lowest together. In HSE06's charge +3, +2, +1 and 0 a neighbouring As has moved into the vacant site and left its own, which makes another defect. So a level between such a charge and another joins two different defects. In charge 0 the atoms ended in different forms in HSE06 and r²SCAN, so part of their difference is one of structure. A cell of twice the area moves HSE06's energy of charge +1 by +0.18 eV, so the values aren't converged to better than that.", "HSE06": 0.18, "HISS": 0.18, "TASK": -0.22, "r²SCAN": -0.14}]}, {"quantity": "the level −1/−2, in eV over the valence edge of In₀.₅Ga₀.₅As", "methods_and_checks": ["Plane-wave PAW DFT, with waves that fade out about a cutoff of 510 eV and end at 561, the one k-point (¼, ¼, ¼) and 0.01 eV of Gaussian smearing. The meta-GGA r²SCAN and the screened hybrid HSE06 each relaxed all the atoms, at a fixed lattice. Each cell is a periodic stack of 200 to 350 atoms or so, and a charge's images are corrected for in a model of layered dielectrics. Each charge has the lowest form that a search found near that site with the charge kept at the defect. Where a level lies outside the stack's gap, one of its charges is only metastable, and may lie several eV over a form that gives its carrier to the bands. A layer's band edges are calculated apart, in the same functional on a k-mesh, and lined up by the potential at its inner atoms. They are the bulk material's, and lack a thin layer's confinement, though a monolayer's are those of the lone sheet. A crystal's have r²SCAN's shift from spin–orbit coupling, which nothing else has, and a glass's lie in the tails of its bands. Against 10 measured levels of dangling bonds at Si and SiC under SiO₂, HSE06 was 0.58 eV off on average (28% of the gap). That failed our check, as it did no better between like cases than predicting no change. On Si its +1/0 levels were on average 0.31 eV too low (28%), and its 0/−1 levels 0.13 eV too high (12%). On SiC those of a C adatom over a second-layer C, which may not be the measured centre, were 2.01 eV too high (62%). Against 46 measured levels of main-group defects in bulk crystals, placed in the middle of such stacks' channels, HSE06 gave a value for 43, and was 0.13 eV off on average (7% of the gap). That missed our marks, but beat predicting no change between like cases. Against 24 measured levels of transition metals placed likewise, HSE06 was 0.18 eV off on average (13% of the gap). That passed our check. Against 9 measured levels in insulators, which are less surely assigned, HSE06 gave a value for 7, and was 0.54 eV off on average (8% of the insulator's calculated gap), mostly too low. That missed our marks, but beat predicting no change between like cases. Against 36 measured valence offsets at insulators, HSE06 was 0.73 eV off on average (36% of their size), mostly too low. That missed our marks, but beat predicting no change between like cases. HSE06's isotropic hyperfine couplings were a median of 22% from 9 measured ones. That missed our marks, but beat predicting no change between like cases. On Al₂O₃ on As-terminated In₀.₅Ga₀.₅As(001): Its faces' As was allowed to bond to the film's metal but not to O, which sets a large dipole. Seven As atoms there are threefold. In HSE06 the film's bands, and probably its defects' levels with them, lie 1.7 eV lower against the channel than on a cation-terminated (001) face, and the barrier for electrons is 1.1 eV in place of 2.8. Measured barriers are nearer the latter."], "members": [{"member": "2.3 Å into the In₀.₅Ga₀.₅As from interface 2, the lower As-terminated (001) face of In₀.₅Ga₀.₅As under Al₂O₃ (at In9, which was bonded to four As)", "note": "In HSE06 these two charges are never the lowest together. In HSE06's charge +1, 0 and −1 a neighbouring As has moved into the vacant site and left its own, which makes another defect. So a level between such a charge and another joins two different defects. In HSE06 these atoms have left their sites in the clean stack, by up to 1.6 Å: in charge −2 and −3, Al118. The energies and levels of such a charge include that rearrangement. In charge −1 the atoms ended in different forms in HSE06 and r²SCAN, so part of their difference is one of structure.", "HSE06": 0.43, "HISS": 0.42, "TASK": 0.21, "r²SCAN": 0.47}, {"member": "5.4 Å into the In₀.₅Ga₀.₅As from interface 2, the lower As-terminated (001) face of In₀.₅Ga₀.₅As under Al₂O₃ (at In25, which was bonded to four As)", "note": "In HSE06 these two charges are never the lowest together. In HSE06's charge +3, +2 and +1 a neighbouring As has moved into the vacant site and left its own, which makes another defect. So a level between such a charge and another joins two different defects.", "HSE06": 1.08, "HISS": 1.27, "TASK": 0.97, "r²SCAN": 0.77}, {"member": "8.4 Å into the In₀.₅Ga₀.₅As from interface 2, the lower As-terminated (001) face of In₀.₅Ga₀.₅As under Al₂O₃ (at In41, which was bonded to four As)", "note": "In HSE06 these two charges are never the lowest together. In HSE06's charge +3, +2, +1 and 0 a neighbouring As has moved into the vacant site and left its own, which makes another defect. So a level between such a charge and another joins two different defects. In charge 0 the atoms ended in different forms in HSE06 and r²SCAN, so part of their difference is one of structure. A cell of twice the area moves HSE06's energy of charge +1 by +0.18 eV, so the values aren't converged to better than that.", "HSE06": 0.34, "HISS": 0.54, "TASK": 0.31}]}, {"quantity": "the level −2/−3, in eV over the valence edge of In₀.₅Ga₀.₅As", "methods_and_checks": ["Plane-wave PAW DFT, with waves that fade out about a cutoff of 510 eV and end at 561, the one k-point (¼, ¼, ¼) and 0.01 eV of Gaussian smearing. The meta-GGA r²SCAN and the screened hybrid HSE06 each relaxed all the atoms, at a fixed lattice. Each cell is a periodic stack of 200 to 350 atoms or so, and a charge's images are corrected for in a model of layered dielectrics. Each charge has the lowest form that a search found near that site with the charge kept at the defect. Where a level lies outside the stack's gap, one of its charges is only metastable, and may lie several eV over a form that gives its carrier to the bands. A layer's band edges are calculated apart, in the same functional on a k-mesh, and lined up by the potential at its inner atoms. They are the bulk material's, and lack a thin layer's confinement, though a monolayer's are those of the lone sheet. A crystal's have r²SCAN's shift from spin–orbit coupling, which nothing else has, and a glass's lie in the tails of its bands. Against 10 measured levels of dangling bonds at Si and SiC under SiO₂, HSE06 was 0.58 eV off on average (28% of the gap). That failed our check, as it did no better between like cases than predicting no change. On Si its +1/0 levels were on average 0.31 eV too low (28%), and its 0/−1 levels 0.13 eV too high (12%). On SiC those of a C adatom over a second-layer C, which may not be the measured centre, were 2.01 eV too high (62%). Against 46 measured levels of main-group defects in bulk crystals, placed in the middle of such stacks' channels, HSE06 gave a value for 43, and was 0.13 eV off on average (7% of the gap). That missed our marks, but beat predicting no change between like cases. Against 24 measured levels of transition metals placed likewise, HSE06 was 0.18 eV off on average (13% of the gap). That passed our check. Against 9 measured levels in insulators, which are less surely assigned, HSE06 gave a value for 7, and was 0.54 eV off on average (8% of the insulator's calculated gap), mostly too low. That missed our marks, but beat predicting no change between like cases. Against 36 measured valence offsets at insulators, HSE06 was 0.73 eV off on average (36% of their size), mostly too low. That missed our marks, but beat predicting no change between like cases. HSE06's isotropic hyperfine couplings were a median of 22% from 9 measured ones. That missed our marks, but beat predicting no change between like cases. On Al₂O₃ on As-terminated In₀.₅Ga₀.₅As(001): Its faces' As was allowed to bond to the film's metal but not to O, which sets a large dipole. Seven As atoms there are threefold. In HSE06 the film's bands, and probably its defects' levels with them, lie 1.7 eV lower against the channel than on a cation-terminated (001) face, and the barrier for electrons is 1.1 eV in place of 2.8. Measured barriers are nearer the latter."], "members": [{"member": "2.3 Å into the In₀.₅Ga₀.₅As from interface 2, the lower As-terminated (001) face of In₀.₅Ga₀.₅As under Al₂O₃ (at In9, which was bonded to four As)", "note": "In HSE06's charge +1, 0 and −1 a neighbouring As has moved into the vacant site and left its own, which makes another defect. So a level between such a charge and another joins two different defects. In HSE06 these atoms have left their sites in the clean stack, by up to 1.6 Å: in charge −2 and −3, Al118. The energies and levels of such a charge include that rearrangement. In charge −1 the atoms ended in different forms in HSE06 and r²SCAN, so part of their difference is one of structure.", "HSE06": 1.26, "HISS": 1.56, "TASK": 1.23, "r²SCAN": 0.96}, {"member": "5.4 Å into the In₀.₅Ga₀.₅As from interface 2, the lower As-terminated (001) face of In₀.₅Ga₀.₅As under Al₂O₃ (at In25, which was bonded to four As)", "note": "In HSE06 these two charges are never the lowest together. In HSE06's charge +3, +2 and +1 a neighbouring As has moved into the vacant site and left its own, which makes another defect. So a level between such a charge and another joins two different defects.", "HSE06": 0.74, "HISS": 0.98, "TASK": 0.74, "r²SCAN": 0.54}, {"member": "8.4 Å into the In₀.₅Ga₀.₅As from interface 2, the lower As-terminated (001) face of In₀.₅Ga₀.₅As under Al₂O₃ (at In41, which was bonded to four As)", "note": "In HSE06's charge +3, +2, +1 and 0 a neighbouring As has moved into the vacant site and left its own, which makes another defect. So a level between such a charge and another joins two different defects. In charge 0 the atoms ended in different forms in HSE06 and r²SCAN, so part of their difference is one of structure. A cell of twice the area moves HSE06's energy of charge +1 by +0.18 eV, so the values aren't converged to better than that.", "HSE06": 0.6, "HISS": 0.79, "TASK": 0.59, "r²SCAN": 0.41}], "agreement": {"margin": 0.05, "HISS against HSE06": {"on_each_member's_sign": {"agree": 3, "disagree": 0}, "on_each_pair's_order": {"agree": 3, "disagree": 0}, "mean_difference": 0.243, "mean_absolute_difference_as_percent_of_the_mean_size": 28.1, "mean_absolute_difference_in_changes_between_members_as_percent_of_their_mean_size": 16.7}, "TASK against HSE06": {"on_each_member's_sign": {"agree": 3, "disagree": 0}, "on_each_pair's_order": {"agree": 3, "disagree": 0}, "mean_difference": -0.0133, "mean_absolute_difference_as_percent_of_the_mean_size": 1.5, "mean_absolute_difference_in_changes_between_members_as_percent_of_their_mean_size": 4.5}, "r²SCAN against HSE06": {"on_each_member's_sign": {"agree": 3, "disagree": 0}, "on_each_pair's_order": {"agree": 3, "disagree": 0}, "mean_difference": -0.23, "mean_absolute_difference_as_percent_of_the_mean_size": 26.5, "mean_absolute_difference_in_changes_between_members_as_percent_of_their_mean_size": 16.7}}}, {"quantity": "the formation energy of charge +1, in eV, with atoms exchanged with their elements and the Fermi level at the valence edge of In₀.₅Ga₀.₅As", "methods_and_checks": ["Plane-wave PAW DFT, with waves that fade out about a cutoff of 510 eV and end at 561, the one k-point (¼, ¼, ¼) and 0.01 eV of Gaussian smearing. The meta-GGA r²SCAN and the screened hybrid HSE06 each relaxed all the atoms, at a fixed lattice. Each cell is a periodic stack of 200 to 350 atoms or so, and a charge's images are corrected for in a model of layered dielectrics. Each charge has the lowest form that a search found near that site with the charge kept at the defect. Where a level lies outside the stack's gap, one of its charges is only metastable, and may lie several eV over a form that gives its carrier to the bands. A layer's band edges are calculated apart, in the same functional on a k-mesh, and lined up by the potential at its inner atoms. They are the bulk material's, and lack a thin layer's confinement, though a monolayer's are those of the lone sheet. A crystal's have r²SCAN's shift from spin–orbit coupling, which nothing else has, and a glass's lie in the tails of its bands. Against 10 measured levels of dangling bonds at Si and SiC under SiO₂, HSE06 was 0.58 eV off on average (28% of the gap). That failed our check, as it did no better between like cases than predicting no change. On Si its +1/0 levels were on average 0.31 eV too low (28%), and its 0/−1 levels 0.13 eV too high (12%). On SiC those of a C adatom over a second-layer C, which may not be the measured centre, were 2.01 eV too high (62%). Against 46 measured levels of main-group defects in bulk crystals, placed in the middle of such stacks' channels, HSE06 gave a value for 43, and was 0.13 eV off on average (7% of the gap). That missed our marks, but beat predicting no change between like cases. Against 24 measured levels of transition metals placed likewise, HSE06 was 0.18 eV off on average (13% of the gap). That passed our check. Against 9 measured levels in insulators, which are less surely assigned, HSE06 gave a value for 7, and was 0.54 eV off on average (8% of the insulator's calculated gap), mostly too low. That missed our marks, but beat predicting no change between like cases. Against 36 measured valence offsets at insulators, HSE06 was 0.73 eV off on average (36% of their size), mostly too low. That missed our marks, but beat predicting no change between like cases. HSE06's isotropic hyperfine couplings were a median of 22% from 9 measured ones. That missed our marks, but beat predicting no change between like cases. On Al₂O₃ on As-terminated In₀.₅Ga₀.₅As(001): Its faces' As was allowed to bond to the film's metal but not to O, which sets a large dipole. Seven As atoms there are threefold. In HSE06 the film's bands, and probably its defects' levels with them, lie 1.7 eV lower against the channel than on a cation-terminated (001) face, and the barrier for electrons is 1.1 eV in place of 2.8. Measured barriers are nearer the latter."], "members": [{"member": "2.3 Å into the In₀.₅Ga₀.₅As from interface 2, the lower As-terminated (001) face of In₀.₅Ga₀.₅As under Al₂O₃ (at In9, which was bonded to four As)", "note": "In HSE06's charge +1, 0 and −1 a neighbouring As has moved into the vacant site and left its own, which makes another defect. So a level between such a charge and another joins two different defects. In HSE06 these atoms have left their sites in the clean stack, by up to 1.6 Å: in charge −2 and −3, Al118. The energies and levels of such a charge include that rearrangement. In charge −1 the atoms ended in different forms in HSE06 and r²SCAN, so part of their difference is one of structure.", "HSE06": 1.56, "HISS": 1.8, "r²SCAN": 1.88}, {"member": "5.4 Å into the In₀.₅Ga₀.₅As from interface 2, the lower As-terminated (001) face of In₀.₅Ga₀.₅As under Al₂O₃ (at In25, which was bonded to four As)", "note": "In HSE06's charge +3, +2 and +1 a neighbouring As has moved into the vacant site and left its own, which makes another defect. So a level between such a charge and another joins two different defects.", "HSE06": 2.44, "HISS": 2.85, "r²SCAN": 2.72}, {"member": "8.4 Å into the In₀.₅Ga₀.₅As from interface 2, the lower As-terminated (001) face of In₀.₅Ga₀.₅As under Al₂O₃ (at In41, which was bonded to four As)", "note": "In HSE06's charge +3, +2, +1 and 0 a neighbouring As has moved into the vacant site and left its own, which makes another defect. So a level between such a charge and another joins two different defects. In charge 0 the atoms ended in different forms in HSE06 and r²SCAN, so part of their difference is one of structure. A cell of twice the area moves HSE06's energy of charge +1 by +0.18 eV, so the values aren't converged to better than that.", "HSE06": 2.86, "HISS": 3.31, "r²SCAN": 3.12}], "agreement": {"margin": 0.05, "all methods": {"on_each_member's_sign": {"agree": 3, "disagree": 0}, "on_each_pair's_order": {"agree": 3, "disagree": 0}}, "HISS against HSE06": {"on_each_member's_sign": {"agree": 3, "disagree": 0}, "on_each_pair's_order": {"agree": 3, "disagree": 0}, "mean_difference": 0.367, "mean_absolute_difference_as_percent_of_the_mean_size": 16.0, "mean_absolute_difference_in_changes_between_members_as_percent_of_their_mean_size": 16.2}, "r²SCAN against HSE06": {"on_each_member's_sign": {"agree": 3, "disagree": 0}, "on_each_pair's_order": {"agree": 3, "disagree": 0}, "mean_difference": 0.287, "mean_absolute_difference_as_percent_of_the_mean_size": 12.5, "mean_absolute_difference_in_changes_between_members_as_percent_of_their_mean_size": 4.6}}}, {"quantity": "the formation energy of charge 0, in eV, with atoms exchanged with their elements", "methods_and_checks": ["Plane-wave PAW DFT, with waves that fade out about a cutoff of 510 eV and end at 561, the one k-point (¼, ¼, ¼) and 0.01 eV of Gaussian smearing. The meta-GGA r²SCAN and the screened hybrid HSE06 each relaxed all the atoms, at a fixed lattice. Each cell is a periodic stack of 200 to 350 atoms or so, and a charge's images are corrected for in a model of layered dielectrics. Each charge has the lowest form that a search found near that site with the charge kept at the defect. Where a level lies outside the stack's gap, one of its charges is only metastable, and may lie several eV over a form that gives its carrier to the bands. A layer's band edges are calculated apart, in the same functional on a k-mesh, and lined up by the potential at its inner atoms. They are the bulk material's, and lack a thin layer's confinement, though a monolayer's are those of the lone sheet. A crystal's have r²SCAN's shift from spin–orbit coupling, which nothing else has, and a glass's lie in the tails of its bands. Against 10 measured levels of dangling bonds at Si and SiC under SiO₂, HSE06 was 0.58 eV off on average (28% of the gap). That failed our check, as it did no better between like cases than predicting no change. On Si its +1/0 levels were on average 0.31 eV too low (28%), and its 0/−1 levels 0.13 eV too high (12%). On SiC those of a C adatom over a second-layer C, which may not be the measured centre, were 2.01 eV too high (62%). Against 46 measured levels of main-group defects in bulk crystals, placed in the middle of such stacks' channels, HSE06 gave a value for 43, and was 0.13 eV off on average (7% of the gap). That missed our marks, but beat predicting no change between like cases. Against 24 measured levels of transition metals placed likewise, HSE06 was 0.18 eV off on average (13% of the gap). That passed our check. Against 9 measured levels in insulators, which are less surely assigned, HSE06 gave a value for 7, and was 0.54 eV off on average (8% of the insulator's calculated gap), mostly too low. That missed our marks, but beat predicting no change between like cases. Against 36 measured valence offsets at insulators, HSE06 was 0.73 eV off on average (36% of their size), mostly too low. That missed our marks, but beat predicting no change between like cases. HSE06's isotropic hyperfine couplings were a median of 22% from 9 measured ones. That missed our marks, but beat predicting no change between like cases. On Al₂O₃ on As-terminated In₀.₅Ga₀.₅As(001): Its faces' As was allowed to bond to the film's metal but not to O, which sets a large dipole. Seven As atoms there are threefold. In HSE06 the film's bands, and probably its defects' levels with them, lie 1.7 eV lower against the channel than on a cation-terminated (001) face, and the barrier for electrons is 1.1 eV in place of 2.8. Measured barriers are nearer the latter."], "members": [{"member": "2.3 Å into the In₀.₅Ga₀.₅As from interface 2, the lower As-terminated (001) face of In₀.₅Ga₀.₅As under Al₂O₃ (at In9, which was bonded to four As)", "note": "In HSE06's charge +1, 0 and −1 a neighbouring As has moved into the vacant site and left its own, which makes another defect. So a level between such a charge and another joins two different defects. In HSE06 these atoms have left their sites in the clean stack, by up to 1.6 Å: in charge −2 and −3, Al118. The energies and levels of such a charge include that rearrangement. In charge −1 the atoms ended in different forms in HSE06 and r²SCAN, so part of their difference is one of structure.", "HSE06": 2.42, "HISS": 2.85, "r²SCAN": 2.48}, {"member": "5.4 Å into the In₀.₅Ga₀.₅As from interface 2, the lower As-terminated (001) face of In₀.₅Ga₀.₅As under Al₂O₃ (at In25, which was bonded to four As)", "note": "In HSE06's charge +3, +2 and +1 a neighbouring As has moved into the vacant site and left its own, which makes another defect. So a level between such a charge and another joins two different defects.", "HSE06": 2.93, "HISS": 3.4, "r²SCAN": 2.89}, {"member": "8.4 Å into the In₀.₅Ga₀.₅As from interface 2, the lower As-terminated (001) face of In₀.₅Ga₀.₅As under Al₂O₃ (at In41, which was bonded to four As)", "note": "In HSE06's charge +3, +2, +1 and 0 a neighbouring As has moved into the vacant site and left its own, which makes another defect. So a level between such a charge and another joins two different defects. In charge 0 the atoms ended in different forms in HSE06 and r²SCAN, so part of their difference is one of structure. A cell of twice the area moves HSE06's energy of charge +1 by +0.18 eV, so the values aren't converged to better than that.", "HSE06": 3.6, "HISS": 4.27, "r²SCAN": 3.55}], "agreement": {"margin": 0.05, "all methods": {"on_each_member's_sign": {"agree": 3, "disagree": 0}, "on_each_pair's_order": {"agree": 3, "disagree": 0}}, "HISS against HSE06": {"on_each_member's_sign": {"agree": 3, "disagree": 0}, "on_each_pair's_order": {"agree": 3, "disagree": 0}, "mean_difference": 0.523, "mean_absolute_difference_as_percent_of_the_mean_size": 17.5, "mean_absolute_difference_in_changes_between_members_as_percent_of_their_mean_size": 20.3}, "r²SCAN against HSE06": {"on_each_member's_sign": {"agree": 3, "disagree": 0}, "on_each_pair's_order": {"agree": 3, "disagree": 0}, "mean_difference": -0.01, "mean_absolute_difference_as_percent_of_the_mean_size": 1.7, "mean_absolute_difference_in_changes_between_members_as_percent_of_their_mean_size": 9.3}}}, {"quantity": "the formation energy of charge −1, in eV, with atoms exchanged with their elements and the Fermi level at the valence edge of In₀.₅Ga₀.₅As", "methods_and_checks": ["Plane-wave PAW DFT, with waves that fade out about a cutoff of 510 eV and end at 561, the one k-point (¼, ¼, ¼) and 0.01 eV of Gaussian smearing. The meta-GGA r²SCAN and the screened hybrid HSE06 each relaxed all the atoms, at a fixed lattice. Each cell is a periodic stack of 200 to 350 atoms or so, and a charge's images are corrected for in a model of layered dielectrics. Each charge has the lowest form that a search found near that site with the charge kept at the defect. Where a level lies outside the stack's gap, one of its charges is only metastable, and may lie several eV over a form that gives its carrier to the bands. A layer's band edges are calculated apart, in the same functional on a k-mesh, and lined up by the potential at its inner atoms. They are the bulk material's, and lack a thin layer's confinement, though a monolayer's are those of the lone sheet. A crystal's have r²SCAN's shift from spin–orbit coupling, which nothing else has, and a glass's lie in the tails of its bands. Against 10 measured levels of dangling bonds at Si and SiC under SiO₂, HSE06 was 0.58 eV off on average (28% of the gap). That failed our check, as it did no better between like cases than predicting no change. On Si its +1/0 levels were on average 0.31 eV too low (28%), and its 0/−1 levels 0.13 eV too high (12%). On SiC those of a C adatom over a second-layer C, which may not be the measured centre, were 2.01 eV too high (62%). Against 46 measured levels of main-group defects in bulk crystals, placed in the middle of such stacks' channels, HSE06 gave a value for 43, and was 0.13 eV off on average (7% of the gap). That missed our marks, but beat predicting no change between like cases. Against 24 measured levels of transition metals placed likewise, HSE06 was 0.18 eV off on average (13% of the gap). That passed our check. Against 9 measured levels in insulators, which are less surely assigned, HSE06 gave a value for 7, and was 0.54 eV off on average (8% of the insulator's calculated gap), mostly too low. That missed our marks, but beat predicting no change between like cases. Against 36 measured valence offsets at insulators, HSE06 was 0.73 eV off on average (36% of their size), mostly too low. That missed our marks, but beat predicting no change between like cases. HSE06's isotropic hyperfine couplings were a median of 22% from 9 measured ones. That missed our marks, but beat predicting no change between like cases. On Al₂O₃ on As-terminated In₀.₅Ga₀.₅As(001): Its faces' As was allowed to bond to the film's metal but not to O, which sets a large dipole. Seven As atoms there are threefold. In HSE06 the film's bands, and probably its defects' levels with them, lie 1.7 eV lower against the channel than on a cation-terminated (001) face, and the barrier for electrons is 1.1 eV in place of 2.8. Measured barriers are nearer the latter."], "members": [{"member": "2.3 Å into the In₀.₅Ga₀.₅As from interface 2, the lower As-terminated (001) face of In₀.₅Ga₀.₅As under Al₂O₃ (at In9, which was bonded to four As)", "note": "In HSE06's charge +1, 0 and −1 a neighbouring As has moved into the vacant site and left its own, which makes another defect. So a level between such a charge and another joins two different defects. In HSE06 these atoms have left their sites in the clean stack, by up to 1.6 Å: in charge −2 and −3, Al118. The energies and levels of such a charge include that rearrangement. In charge −1 the atoms ended in different forms in HSE06 and r²SCAN, so part of their difference is one of structure.", "HSE06": 3.29, "HISS": 3.93, "r²SCAN": 3.15}, {"member": "5.4 Å into the In₀.₅Ga₀.₅As from interface 2, the lower As-terminated (001) face of In₀.₅Ga₀.₅As under Al₂O₃ (at In25, which was bonded to four As)", "note": "In HSE06's charge +3, +2 and +1 a neighbouring As has moved into the vacant site and left its own, which makes another defect. So a level between such a charge and another joins two different defects.", "HSE06": 3.02, "HISS": 3.64, "r²SCAN": 2.82}, {"member": "8.4 Å into the In₀.₅Ga₀.₅As from interface 2, the lower As-terminated (001) face of In₀.₅Ga₀.₅As under Al₂O₃ (at In41, which was bonded to four As)", "note": "In HSE06's charge +3, +2, +1 and 0 a neighbouring As has moved into the vacant site and left its own, which makes another defect. So a level between such a charge and another joins two different defects. In charge 0 the atoms ended in different forms in HSE06 and r²SCAN, so part of their difference is one of structure. A cell of twice the area moves HSE06's energy of charge +1 by +0.18 eV, so the values aren't converged to better than that.", "HSE06": 3.78, "HISS": 4.45, "r²SCAN": 3.41}], "agreement": {"margin": 0.05, "all methods": {"on_each_member's_sign": {"agree": 3, "disagree": 0}, "on_each_pair's_order": {"agree": 3, "disagree": 0}}, "HISS against HSE06": {"on_each_member's_sign": {"agree": 3, "disagree": 0}, "on_each_pair's_order": {"agree": 3, "disagree": 0}, "mean_difference": 0.643, "mean_absolute_difference_as_percent_of_the_mean_size": 19.1, "mean_absolute_difference_in_changes_between_members_as_percent_of_their_mean_size": 6.6}, "r²SCAN against HSE06": {"on_each_member's_sign": {"agree": 3, "disagree": 0}, "on_each_pair's_order": {"agree": 3, "disagree": 0}, "mean_difference": -0.237, "mean_absolute_difference_as_percent_of_the_mean_size": 7.0, "mean_absolute_difference_in_changes_between_members_as_percent_of_their_mean_size": 30.3}}}, {"quantity": "the formation energy of charge −2, in eV, with atoms exchanged with their elements and the Fermi level at the valence edge of In₀.₅Ga₀.₅As", "methods_and_checks": ["Plane-wave PAW DFT, with waves that fade out about a cutoff of 510 eV and end at 561, the one k-point (¼, ¼, ¼) and 0.01 eV of Gaussian smearing. The meta-GGA r²SCAN and the screened hybrid HSE06 each relaxed all the atoms, at a fixed lattice. Each cell is a periodic stack of 200 to 350 atoms or so, and a charge's images are corrected for in a model of layered dielectrics. Each charge has the lowest form that a search found near that site with the charge kept at the defect. Where a level lies outside the stack's gap, one of its charges is only metastable, and may lie several eV over a form that gives its carrier to the bands. A layer's band edges are calculated apart, in the same functional on a k-mesh, and lined up by the potential at its inner atoms. They are the bulk material's, and lack a thin layer's confinement, though a monolayer's are those of the lone sheet. A crystal's have r²SCAN's shift from spin–orbit coupling, which nothing else has, and a glass's lie in the tails of its bands. Against 10 measured levels of dangling bonds at Si and SiC under SiO₂, HSE06 was 0.58 eV off on average (28% of the gap). That failed our check, as it did no better between like cases than predicting no change. On Si its +1/0 levels were on average 0.31 eV too low (28%), and its 0/−1 levels 0.13 eV too high (12%). On SiC those of a C adatom over a second-layer C, which may not be the measured centre, were 2.01 eV too high (62%). Against 46 measured levels of main-group defects in bulk crystals, placed in the middle of such stacks' channels, HSE06 gave a value for 43, and was 0.13 eV off on average (7% of the gap). That missed our marks, but beat predicting no change between like cases. Against 24 measured levels of transition metals placed likewise, HSE06 was 0.18 eV off on average (13% of the gap). That passed our check. Against 9 measured levels in insulators, which are less surely assigned, HSE06 gave a value for 7, and was 0.54 eV off on average (8% of the insulator's calculated gap), mostly too low. That missed our marks, but beat predicting no change between like cases. Against 36 measured valence offsets at insulators, HSE06 was 0.73 eV off on average (36% of their size), mostly too low. That missed our marks, but beat predicting no change between like cases. HSE06's isotropic hyperfine couplings were a median of 22% from 9 measured ones. That missed our marks, but beat predicting no change between like cases. On Al₂O₃ on As-terminated In₀.₅Ga₀.₅As(001): Its faces' As was allowed to bond to the film's metal but not to O, which sets a large dipole. Seven As atoms there are threefold. In HSE06 the film's bands, and probably its defects' levels with them, lie 1.7 eV lower against the channel than on a cation-terminated (001) face, and the barrier for electrons is 1.1 eV in place of 2.8. Measured barriers are nearer the latter."], "members": [{"member": "2.3 Å into the In₀.₅Ga₀.₅As from interface 2, the lower As-terminated (001) face of In₀.₅Ga₀.₅As under Al₂O₃ (at In9, which was bonded to four As)", "note": "In HSE06's charge +1, 0 and −1 a neighbouring As has moved into the vacant site and left its own, which makes another defect. So a level between such a charge and another joins two different defects. In HSE06 these atoms have left their sites in the clean stack, by up to 1.6 Å: in charge −2 and −3, Al118. The energies and levels of such a charge include that rearrangement. In charge −1 the atoms ended in different forms in HSE06 and r²SCAN, so part of their difference is one of structure.", "HSE06": 3.72, "HISS": 4.35, "r²SCAN": 3.62}, {"member": "5.4 Å into the In₀.₅Ga₀.₅As from interface 2, the lower As-terminated (001) face of In₀.₅Ga₀.₅As under Al₂O₃ (at In25, which was bonded to four As)", "note": "In HSE06's charge +3, +2 and +1 a neighbouring As has moved into the vacant site and left its own, which makes another defect. So a level between such a charge and another joins two different defects.", "HSE06": 4.1, "HISS": 4.91, "r²SCAN": 3.59}, {"member": "8.4 Å into the In₀.₅Ga₀.₅As from interface 2, the lower As-terminated (001) face of In₀.₅Ga₀.₅As under Al₂O₃ (at In41, which was bonded to four As)", "note": "In HSE06's charge +3, +2, +1 and 0 a neighbouring As has moved into the vacant site and left its own, which makes another defect. So a level between such a charge and another joins two different defects. In charge 0 the atoms ended in different forms in HSE06 and r²SCAN, so part of their difference is one of structure. A cell of twice the area moves HSE06's energy of charge +1 by +0.18 eV, so the values aren't converged to better than that.", "HSE06": 4.12, "HISS": 4.98, "r²SCAN": 3.58}], "agreement": {"margin": 0.05, "all methods": {"on_each_member's_sign": {"agree": 3, "disagree": 0}, "on_each_pair's_order": {"agree": 0, "disagree": 0, "too_close_to_tell": 3}}, "HISS against HSE06": {"on_each_member's_sign": {"agree": 3, "disagree": 0}, "on_each_pair's_order": {"agree": 2, "disagree": 0, "too_close_to_tell": 1}, "mean_difference": 0.767, "mean_absolute_difference_as_percent_of_the_mean_size": 19.3, "mean_absolute_difference_in_changes_between_members_as_percent_of_their_mean_size": 57.5}, "r²SCAN against HSE06": {"on_each_member's_sign": {"agree": 3, "disagree": 0}, "on_each_pair's_order": {"agree": 0, "disagree": 0, "too_close_to_tell": 3}, "mean_difference": -0.383, "mean_absolute_difference_as_percent_of_the_mean_size": 9.6, "mean_absolute_difference_in_changes_between_members_as_percent_of_their_mean_size": 110.0}}}, {"quantity": "the formation energy of charge −3, in eV, with atoms exchanged with their elements and the Fermi level at the valence edge of In₀.₅Ga₀.₅As", "methods_and_checks": ["Plane-wave PAW DFT, with waves that fade out about a cutoff of 510 eV and end at 561, the one k-point (¼, ¼, ¼) and 0.01 eV of Gaussian smearing. The meta-GGA r²SCAN and the screened hybrid HSE06 each relaxed all the atoms, at a fixed lattice. Each cell is a periodic stack of 200 to 350 atoms or so, and a charge's images are corrected for in a model of layered dielectrics. Each charge has the lowest form that a search found near that site with the charge kept at the defect. Where a level lies outside the stack's gap, one of its charges is only metastable, and may lie several eV over a form that gives its carrier to the bands. A layer's band edges are calculated apart, in the same functional on a k-mesh, and lined up by the potential at its inner atoms. They are the bulk material's, and lack a thin layer's confinement, though a monolayer's are those of the lone sheet. A crystal's have r²SCAN's shift from spin–orbit coupling, which nothing else has, and a glass's lie in the tails of its bands. Against 10 measured levels of dangling bonds at Si and SiC under SiO₂, HSE06 was 0.58 eV off on average (28% of the gap). That failed our check, as it did no better between like cases than predicting no change. On Si its +1/0 levels were on average 0.31 eV too low (28%), and its 0/−1 levels 0.13 eV too high (12%). On SiC those of a C adatom over a second-layer C, which may not be the measured centre, were 2.01 eV too high (62%). Against 46 measured levels of main-group defects in bulk crystals, placed in the middle of such stacks' channels, HSE06 gave a value for 43, and was 0.13 eV off on average (7% of the gap). That missed our marks, but beat predicting no change between like cases. Against 24 measured levels of transition metals placed likewise, HSE06 was 0.18 eV off on average (13% of the gap). That passed our check. Against 9 measured levels in insulators, which are less surely assigned, HSE06 gave a value for 7, and was 0.54 eV off on average (8% of the insulator's calculated gap), mostly too low. That missed our marks, but beat predicting no change between like cases. Against 36 measured valence offsets at insulators, HSE06 was 0.73 eV off on average (36% of their size), mostly too low. That missed our marks, but beat predicting no change between like cases. HSE06's isotropic hyperfine couplings were a median of 22% from 9 measured ones. That missed our marks, but beat predicting no change between like cases. On Al₂O₃ on As-terminated In₀.₅Ga₀.₅As(001): Its faces' As was allowed to bond to the film's metal but not to O, which sets a large dipole. Seven As atoms there are threefold. In HSE06 the film's bands, and probably its defects' levels with them, lie 1.7 eV lower against the channel than on a cation-terminated (001) face, and the barrier for electrons is 1.1 eV in place of 2.8. Measured barriers are nearer the latter."], "members": [{"member": "2.3 Å into the In₀.₅Ga₀.₅As from interface 2, the lower As-terminated (001) face of In₀.₅Ga₀.₅As under Al₂O₃ (at In9, which was bonded to four As)", "note": "In HSE06's charge +1, 0 and −1 a neighbouring As has moved into the vacant site and left its own, which makes another defect. So a level between such a charge and another joins two different defects. In HSE06 these atoms have left their sites in the clean stack, by up to 1.6 Å: in charge −2 and −3, Al118. The energies and levels of such a charge include that rearrangement. In charge −1 the atoms ended in different forms in HSE06 and r²SCAN, so part of their difference is one of structure.", "HSE06": 4.98, "HISS": 5.91, "r²SCAN": 4.58}, {"member": "5.4 Å into the In₀.₅Ga₀.₅As from interface 2, the lower As-terminated (001) face of In₀.₅Ga₀.₅As under Al₂O₃ (at In25, which was bonded to four As)", "note": "In HSE06's charge +3, +2 and +1 a neighbouring As has moved into the vacant site and left its own, which makes another defect. So a level between such a charge and another joins two different defects.", "HSE06": 4.83, "HISS": 5.89, "r²SCAN": 4.13}, {"member": "8.4 Å into the In₀.₅Ga₀.₅As from interface 2, the lower As-terminated (001) face of In₀.₅Ga₀.₅As under Al₂O₃ (at In41, which was bonded to four As)", "note": "In HSE06's charge +3, +2, +1 and 0 a neighbouring As has moved into the vacant site and left its own, which makes another defect. So a level between such a charge and another joins two different defects. In charge 0 the atoms ended in different forms in HSE06 and r²SCAN, so part of their difference is one of structure. A cell of twice the area moves HSE06's energy of charge +1 by +0.18 eV, so the values aren't converged to better than that.", "HSE06": 4.71, "HISS": 5.78, "r²SCAN": 3.99}], "agreement": {"margin": 0.05, "all methods": {"on_each_member's_sign": {"agree": 3, "disagree": 0}, "on_each_pair's_order": {"agree": 2, "disagree": 0, "too_close_to_tell": 1}}, "HISS against HSE06": {"on_each_member's_sign": {"agree": 3, "disagree": 0}, "on_each_pair's_order": {"agree": 2, "disagree": 0, "too_close_to_tell": 1}, "mean_difference": 1.02, "mean_absolute_difference_as_percent_of_the_mean_size": 21.1, "mean_absolute_difference_in_changes_between_members_as_percent_of_their_mean_size": 51.9}, "r²SCAN against HSE06": {"on_each_member's_sign": {"agree": 3, "disagree": 0}, "on_each_pair's_order": {"agree": 3, "disagree": 0}, "mean_difference": -0.607, "mean_absolute_difference_as_percent_of_the_mean_size": 12.5, "mean_absolute_difference_in_changes_between_members_as_percent_of_their_mean_size": 118.5}}}, {"quantity": "the level +3/+2, in eV over the valence edge of In₀.₅Ga₀.₅As", "methods_and_checks": ["Plane-wave PAW DFT, with waves that fade out about a cutoff of 510 eV and end at 561, the one k-point (¼, ¼, ¼) and 0.01 eV of Gaussian smearing. The meta-GGA r²SCAN and the screened hybrid HSE06 each relaxed all the atoms, at a fixed lattice. Each cell is a periodic stack of 200 to 350 atoms or so, and a charge's images are corrected for in a model of layered dielectrics. Each charge has the lowest form that a search found near that site with the charge kept at the defect. Where a level lies outside the stack's gap, one of its charges is only metastable, and may lie several eV over a form that gives its carrier to the bands. A layer's band edges are calculated apart, in the same functional on a k-mesh, and lined up by the potential at its inner atoms. They are the bulk material's, and lack a thin layer's confinement, though a monolayer's are those of the lone sheet. A crystal's have r²SCAN's shift from spin–orbit coupling, which nothing else has, and a glass's lie in the tails of its bands. Against 10 measured levels of dangling bonds at Si and SiC under SiO₂, HSE06 was 0.58 eV off on average (28% of the gap). That failed our check, as it did no better between like cases than predicting no change. On Si its +1/0 levels were on average 0.31 eV too low (28%), and its 0/−1 levels 0.13 eV too high (12%). On SiC those of a C adatom over a second-layer C, which may not be the measured centre, were 2.01 eV too high (62%). Against 46 measured levels of main-group defects in bulk crystals, placed in the middle of such stacks' channels, HSE06 gave a value for 43, and was 0.13 eV off on average (7% of the gap). That missed our marks, but beat predicting no change between like cases. Against 24 measured levels of transition metals placed likewise, HSE06 was 0.18 eV off on average (13% of the gap). That passed our check. Against 9 measured levels in insulators, which are less surely assigned, HSE06 gave a value for 7, and was 0.54 eV off on average (8% of the insulator's calculated gap), mostly too low. That missed our marks, but beat predicting no change between like cases. Against 36 measured valence offsets at insulators, HSE06 was 0.73 eV off on average (36% of their size), mostly too low. That missed our marks, but beat predicting no change between like cases. HSE06's isotropic hyperfine couplings were a median of 22% from 9 measured ones. That missed our marks, but beat predicting no change between like cases. On Al₂O₃ on As-terminated In₀.₅Ga₀.₅As(001): Its faces' As was allowed to bond to the film's metal but not to O, which sets a large dipole. Seven As atoms there are threefold. In HSE06 the film's bands, and probably its defects' levels with them, lie 1.7 eV lower against the channel than on a cation-terminated (001) face, and the barrier for electrons is 1.1 eV in place of 2.8. Measured barriers are nearer the latter."], "members": [{"member": "5.4 Å into the In₀.₅Ga₀.₅As from interface 2, the lower As-terminated (001) face of In₀.₅Ga₀.₅As under Al₂O₃ (at In25, which was bonded to four As)", "note": "In HSE06 these two charges are never the lowest together. In HSE06's charge +3, +2 and +1 a neighbouring As has moved into the vacant site and left its own, which makes another defect. So a level between such a charge and another joins two different defects.", "HSE06": 0.03, "HISS": 0.21, "TASK": -0.35, "r²SCAN": -0.21}, {"member": "8.4 Å into the In₀.₅Ga₀.₅As from interface 2, the lower As-terminated (001) face of In₀.₅Ga₀.₅As under Al₂O₃ (at In41, which was bonded to four As)", "note": "In HSE06 these two charges are never the lowest together. In HSE06's charge +3, +2, +1 and 0 a neighbouring As has moved into the vacant site and left its own, which makes another defect. So a level between such a charge and another joins two different defects. In charge 0 the atoms ended in different forms in HSE06 and r²SCAN, so part of their difference is one of structure. A cell of twice the area moves HSE06's energy of charge +1 by +0.18 eV, so the values aren't converged to better than that.", "HSE06": 0.34, "HISS": 0.46, "TASK": 0.0, "r²SCAN": 0.05}], "agreement": {"margin": 0.05, "HISS against HSE06": {"on_each_member's_sign": {"agree": 1, "disagree": 0, "too_close_to_tell": 1}, "on_each_pair's_order": {"agree": 1, "disagree": 0}, "mean_difference": 0.15, "mean_absolute_difference_as_percent_of_the_mean_size": 81.1, "mean_absolute_difference_in_changes_between_members_as_percent_of_their_mean_size": 19.4}, "TASK against HSE06": {"on_each_member's_sign": {"agree": 0, "disagree": 0, "too_close_to_tell": 2}, "on_each_pair's_order": {"agree": 1, "disagree": 0}, "mean_absolute_difference_as_percent_of_the_mean_size": 194.6, "mean_absolute_difference_in_changes_between_members_as_percent_of_their_mean_size": 12.9}, "r²SCAN against HSE06": {"on_each_member's_sign": {"agree": 0, "disagree": 0, "too_close_to_tell": 2}, "on_each_pair's_order": {"agree": 1, "disagree": 0}, "mean_difference": -0.265, "mean_absolute_difference_as_percent_of_the_mean_size": 143.2, "mean_absolute_difference_in_changes_between_members_as_percent_of_their_mean_size": 16.1}}}, {"quantity": "the level +3/+1, in eV over the valence edge of In₀.₅Ga₀.₅As", "methods_and_checks": ["Plane-wave PAW DFT, with waves that fade out about a cutoff of 510 eV and end at 561, the one k-point (¼, ¼, ¼) and 0.01 eV of Gaussian smearing. The meta-GGA r²SCAN and the screened hybrid HSE06 each relaxed all the atoms, at a fixed lattice. Each cell is a periodic stack of 200 to 350 atoms or so, and a charge's images are corrected for in a model of layered dielectrics. Each charge has the lowest form that a search found near that site with the charge kept at the defect. Where a level lies outside the stack's gap, one of its charges is only metastable, and may lie several eV over a form that gives its carrier to the bands. A layer's band edges are calculated apart, in the same functional on a k-mesh, and lined up by the potential at its inner atoms. They are the bulk material's, and lack a thin layer's confinement, though a monolayer's are those of the lone sheet. A crystal's have r²SCAN's shift from spin–orbit coupling, which nothing else has, and a glass's lie in the tails of its bands. Against 10 measured levels of dangling bonds at Si and SiC under SiO₂, HSE06 was 0.58 eV off on average (28% of the gap). That failed our check, as it did no better between like cases than predicting no change. On Si its +1/0 levels were on average 0.31 eV too low (28%), and its 0/−1 levels 0.13 eV too high (12%). On SiC those of a C adatom over a second-layer C, which may not be the measured centre, were 2.01 eV too high (62%). Against 46 measured levels of main-group defects in bulk crystals, placed in the middle of such stacks' channels, HSE06 gave a value for 43, and was 0.13 eV off on average (7% of the gap). That missed our marks, but beat predicting no change between like cases. Against 24 measured levels of transition metals placed likewise, HSE06 was 0.18 eV off on average (13% of the gap). That passed our check. Against 9 measured levels in insulators, which are less surely assigned, HSE06 gave a value for 7, and was 0.54 eV off on average (8% of the insulator's calculated gap), mostly too low. That missed our marks, but beat predicting no change between like cases. Against 36 measured valence offsets at insulators, HSE06 was 0.73 eV off on average (36% of their size), mostly too low. That missed our marks, but beat predicting no change between like cases. HSE06's isotropic hyperfine couplings were a median of 22% from 9 measured ones. That missed our marks, but beat predicting no change between like cases. On Al₂O₃ on As-terminated In₀.₅Ga₀.₅As(001): Its faces' As was allowed to bond to the film's metal but not to O, which sets a large dipole. Seven As atoms there are threefold. In HSE06 the film's bands, and probably its defects' levels with them, lie 1.7 eV lower against the channel than on a cation-terminated (001) face, and the barrier for electrons is 1.1 eV in place of 2.8. Measured barriers are nearer the latter."], "members": [{"member": "5.4 Å into the In₀.₅Ga₀.₅As from interface 2, the lower As-terminated (001) face of In₀.₅Ga₀.₅As under Al₂O₃ (at In25, which was bonded to four As)", "note": "In HSE06's charge +3, +2 and +1 a neighbouring As has moved into the vacant site and left its own, which makes another defect. So a level between such a charge and another joins two different defects.", "HSE06": 0.0, "HISS": 0.16, "r²SCAN": -0.23}, {"member": "8.4 Å into the In₀.₅Ga₀.₅As from interface 2, the lower As-terminated (001) face of In₀.₅Ga₀.₅As under Al₂O₃ (at In41, which was bonded to four As)", "note": "In HSE06's charge +3, +2, +1 and 0 a neighbouring As has moved into the vacant site and left its own, which makes another defect. So a level between such a charge and another joins two different defects. In charge 0 the atoms ended in different forms in HSE06 and r²SCAN, so part of their difference is one of structure. A cell of twice the area moves HSE06's energy of charge +1 by +0.18 eV, so the values aren't converged to better than that.", "HSE06": 0.09, "HISS": 0.26, "TASK": -0.22, "r²SCAN": -0.15}]}, {"quantity": "the level +2/+1, in eV over the valence edge of In₀.₅Ga₀.₅As", "methods_and_checks": ["Plane-wave PAW DFT, with waves that fade out about a cutoff of 510 eV and end at 561, the one k-point (¼, ¼, ¼) and 0.01 eV of Gaussian smearing. The meta-GGA r²SCAN and the screened hybrid HSE06 each relaxed all the atoms, at a fixed lattice. Each cell is a periodic stack of 200 to 350 atoms or so, and a charge's images are corrected for in a model of layered dielectrics. Each charge has the lowest form that a search found near that site with the charge kept at the defect. Where a level lies outside the stack's gap, one of its charges is only metastable, and may lie several eV over a form that gives its carrier to the bands. A layer's band edges are calculated apart, in the same functional on a k-mesh, and lined up by the potential at its inner atoms. They are the bulk material's, and lack a thin layer's confinement, though a monolayer's are those of the lone sheet. A crystal's have r²SCAN's shift from spin–orbit coupling, which nothing else has, and a glass's lie in the tails of its bands. Against 10 measured levels of dangling bonds at Si and SiC under SiO₂, HSE06 was 0.58 eV off on average (28% of the gap). That failed our check, as it did no better between like cases than predicting no change. On Si its +1/0 levels were on average 0.31 eV too low (28%), and its 0/−1 levels 0.13 eV too high (12%). On SiC those of a C adatom over a second-layer C, which may not be the measured centre, were 2.01 eV too high (62%). Against 46 measured levels of main-group defects in bulk crystals, placed in the middle of such stacks' channels, HSE06 gave a value for 43, and was 0.13 eV off on average (7% of the gap). That missed our marks, but beat predicting no change between like cases. Against 24 measured levels of transition metals placed likewise, HSE06 was 0.18 eV off on average (13% of the gap). That passed our check. Against 9 measured levels in insulators, which are less surely assigned, HSE06 gave a value for 7, and was 0.54 eV off on average (8% of the insulator's calculated gap), mostly too low. That missed our marks, but beat predicting no change between like cases. Against 36 measured valence offsets at insulators, HSE06 was 0.73 eV off on average (36% of their size), mostly too low. That missed our marks, but beat predicting no change between like cases. HSE06's isotropic hyperfine couplings were a median of 22% from 9 measured ones. That missed our marks, but beat predicting no change between like cases. On Al₂O₃ on As-terminated In₀.₅Ga₀.₅As(001): Its faces' As was allowed to bond to the film's metal but not to O, which sets a large dipole. Seven As atoms there are threefold. In HSE06 the film's bands, and probably its defects' levels with them, lie 1.7 eV lower against the channel than on a cation-terminated (001) face, and the barrier for electrons is 1.1 eV in place of 2.8. Measured barriers are nearer the latter."], "members": [{"member": "5.4 Å into the In₀.₅Ga₀.₅As from interface 2, the lower As-terminated (001) face of In₀.₅Ga₀.₅As under Al₂O₃ (at In25, which was bonded to four As)", "note": "In HSE06 these two charges are never the lowest together. In HSE06's charge +3, +2 and +1 a neighbouring As has moved into the vacant site and left its own, which makes another defect. So a level between such a charge and another joins two different defects.", "HSE06": -0.04}, {"member": "8.4 Å into the In₀.₅Ga₀.₅As from interface 2, the lower As-terminated (001) face of In₀.₅Ga₀.₅As under Al₂O₃ (at In41, which was bonded to four As)", "note": "In HSE06 these two charges are never the lowest together. In HSE06's charge +3, +2, +1 and 0 a neighbouring As has moved into the vacant site and left its own, which makes another defect. So a level between such a charge and another joins two different defects. In charge 0 the atoms ended in different forms in HSE06 and r²SCAN, so part of their difference is one of structure. A cell of twice the area moves HSE06's energy of charge +1 by +0.18 eV, so the values aren't converged to better than that.", "HISS": 0.05, "TASK": -0.43}]}, {"quantity": "the level +1/−1, in eV over the valence edge of In₀.₅Ga₀.₅As", "methods_and_checks": ["Plane-wave PAW DFT, with waves that fade out about a cutoff of 510 eV and end at 561, the one k-point (¼, ¼, ¼) and 0.01 eV of Gaussian smearing. The meta-GGA r²SCAN and the screened hybrid HSE06 each relaxed all the atoms, at a fixed lattice. Each cell is a periodic stack of 200 to 350 atoms or so, and a charge's images are corrected for in a model of layered dielectrics. Each charge has the lowest form that a search found near that site with the charge kept at the defect. Where a level lies outside the stack's gap, one of its charges is only metastable, and may lie several eV over a form that gives its carrier to the bands. A layer's band edges are calculated apart, in the same functional on a k-mesh, and lined up by the potential at its inner atoms. They are the bulk material's, and lack a thin layer's confinement, though a monolayer's are those of the lone sheet. A crystal's have r²SCAN's shift from spin–orbit coupling, which nothing else has, and a glass's lie in the tails of its bands. Against 10 measured levels of dangling bonds at Si and SiC under SiO₂, HSE06 was 0.58 eV off on average (28% of the gap). That failed our check, as it did no better between like cases than predicting no change. On Si its +1/0 levels were on average 0.31 eV too low (28%), and its 0/−1 levels 0.13 eV too high (12%). On SiC those of a C adatom over a second-layer C, which may not be the measured centre, were 2.01 eV too high (62%). Against 46 measured levels of main-group defects in bulk crystals, placed in the middle of such stacks' channels, HSE06 gave a value for 43, and was 0.13 eV off on average (7% of the gap). That missed our marks, but beat predicting no change between like cases. Against 24 measured levels of transition metals placed likewise, HSE06 was 0.18 eV off on average (13% of the gap). That passed our check. Against 9 measured levels in insulators, which are less surely assigned, HSE06 gave a value for 7, and was 0.54 eV off on average (8% of the insulator's calculated gap), mostly too low. That missed our marks, but beat predicting no change between like cases. Against 36 measured valence offsets at insulators, HSE06 was 0.73 eV off on average (36% of their size), mostly too low. That missed our marks, but beat predicting no change between like cases. HSE06's isotropic hyperfine couplings were a median of 22% from 9 measured ones. That missed our marks, but beat predicting no change between like cases. On Al₂O₃ on As-terminated In₀.₅Ga₀.₅As(001): Its faces' As was allowed to bond to the film's metal but not to O, which sets a large dipole. Seven As atoms there are threefold. In HSE06 the film's bands, and probably its defects' levels with them, lie 1.7 eV lower against the channel than on a cation-terminated (001) face, and the barrier for electrons is 1.1 eV in place of 2.8. Measured barriers are nearer the latter."], "members": [{"member": "5.4 Å into the In₀.₅Ga₀.₅As from interface 2, the lower As-terminated (001) face of In₀.₅Ga₀.₅As under Al₂O₃ (at In25, which was bonded to four As)", "note": "In HSE06's charge +3, +2 and +1 a neighbouring As has moved into the vacant site and left its own, which makes another defect. So a level between such a charge and another joins two different defects.", "HSE06": 0.29, "HISS": 0.39, "r²SCAN": 0.05}, {"member": "8.4 Å into the In₀.₅Ga₀.₅As from interface 2, the lower As-terminated (001) face of In₀.₅Ga₀.₅As under Al₂O₃ (at In41, which was bonded to four As)", "note": "In HSE06's charge +3, +2, +1 and 0 a neighbouring As has moved into the vacant site and left its own, which makes another defect. So a level between such a charge and another joins two different defects. In charge 0 the atoms ended in different forms in HSE06 and r²SCAN, so part of their difference is one of structure. A cell of twice the area moves HSE06's energy of charge +1 by +0.18 eV, so the values aren't converged to better than that.", "HSE06": 0.46, "HISS": 0.57, "TASK": 0.18, "r²SCAN": 0.15}]}, {"quantity": "the formation energy of charge +3, in eV, with atoms exchanged with their elements and the Fermi level at the valence edge of In₀.₅Ga₀.₅As", "methods_and_checks": ["Plane-wave PAW DFT, with waves that fade out about a cutoff of 510 eV and end at 561, the one k-point (¼, ¼, ¼) and 0.01 eV of Gaussian smearing. The meta-GGA r²SCAN and the screened hybrid HSE06 each relaxed all the atoms, at a fixed lattice. Each cell is a periodic stack of 200 to 350 atoms or so, and a charge's images are corrected for in a model of layered dielectrics. Each charge has the lowest form that a search found near that site with the charge kept at the defect. Where a level lies outside the stack's gap, one of its charges is only metastable, and may lie several eV over a form that gives its carrier to the bands. A layer's band edges are calculated apart, in the same functional on a k-mesh, and lined up by the potential at its inner atoms. They are the bulk material's, and lack a thin layer's confinement, though a monolayer's are those of the lone sheet. A crystal's have r²SCAN's shift from spin–orbit coupling, which nothing else has, and a glass's lie in the tails of its bands. Against 10 measured levels of dangling bonds at Si and SiC under SiO₂, HSE06 was 0.58 eV off on average (28% of the gap). That failed our check, as it did no better between like cases than predicting no change. On Si its +1/0 levels were on average 0.31 eV too low (28%), and its 0/−1 levels 0.13 eV too high (12%). On SiC those of a C adatom over a second-layer C, which may not be the measured centre, were 2.01 eV too high (62%). Against 46 measured levels of main-group defects in bulk crystals, placed in the middle of such stacks' channels, HSE06 gave a value for 43, and was 0.13 eV off on average (7% of the gap). That missed our marks, but beat predicting no change between like cases. Against 24 measured levels of transition metals placed likewise, HSE06 was 0.18 eV off on average (13% of the gap). That passed our check. Against 9 measured levels in insulators, which are less surely assigned, HSE06 gave a value for 7, and was 0.54 eV off on average (8% of the insulator's calculated gap), mostly too low. That missed our marks, but beat predicting no change between like cases. Against 36 measured valence offsets at insulators, HSE06 was 0.73 eV off on average (36% of their size), mostly too low. That missed our marks, but beat predicting no change between like cases. HSE06's isotropic hyperfine couplings were a median of 22% from 9 measured ones. That missed our marks, but beat predicting no change between like cases. On Al₂O₃ on As-terminated In₀.₅Ga₀.₅As(001): Its faces' As was allowed to bond to the film's metal but not to O, which sets a large dipole. Seven As atoms there are threefold. In HSE06 the film's bands, and probably its defects' levels with them, lie 1.7 eV lower against the channel than on a cation-terminated (001) face, and the barrier for electrons is 1.1 eV in place of 2.8. Measured barriers are nearer the latter."], "members": [{"member": "5.4 Å into the In₀.₅Ga₀.₅As from interface 2, the lower As-terminated (001) face of In₀.₅Ga₀.₅As under Al₂O₃ (at In25, which was bonded to four As)", "note": "In HSE06's charge +3, +2 and +1 a neighbouring As has moved into the vacant site and left its own, which makes another defect. So a level between such a charge and another joins two different defects.", "HSE06": 2.45, "HISS": 2.54, "r²SCAN": 3.18}, {"member": "8.4 Å into the In₀.₅Ga₀.₅As from interface 2, the lower As-terminated (001) face of In₀.₅Ga₀.₅As under Al₂O₃ (at In41, which was bonded to four As)", "note": "In HSE06's charge +3, +2, +1 and 0 a neighbouring As has moved into the vacant site and left its own, which makes another defect. So a level between such a charge and another joins two different defects. In charge 0 the atoms ended in different forms in HSE06 and r²SCAN, so part of their difference is one of structure. A cell of twice the area moves HSE06's energy of charge +1 by +0.18 eV, so the values aren't converged to better than that.", "HSE06": 2.69, "HISS": 2.8, "r²SCAN": 3.42}], "agreement": {"margin": 0.05, "all methods": {"on_each_member's_sign": {"agree": 2, "disagree": 0}, "on_each_pair's_order": {"agree": 1, "disagree": 0}}, "HISS against HSE06": {"on_each_member's_sign": {"agree": 2, "disagree": 0}, "on_each_pair's_order": {"agree": 1, "disagree": 0}, "mean_difference": 0.1, "mean_absolute_difference_as_percent_of_the_mean_size": 3.9, "mean_absolute_difference_in_changes_between_members_as_percent_of_their_mean_size": 8.3}, "r²SCAN against HSE06": {"on_each_member's_sign": {"agree": 2, "disagree": 0}, "on_each_pair's_order": {"agree": 1, "disagree": 0}, "mean_absolute_difference_as_percent_of_the_mean_size": 28.4, "mean_absolute_difference_in_changes_between_members_as_percent_of_their_mean_size": 0.0}}}, {"quantity": "the formation energy of charge +2, in eV, with atoms exchanged with their elements and the Fermi level at the valence edge of In₀.₅Ga₀.₅As", "methods_and_checks": ["Plane-wave PAW DFT, with waves that fade out about a cutoff of 510 eV and end at 561, the one k-point (¼, ¼, ¼) and 0.01 eV of Gaussian smearing. The meta-GGA r²SCAN and the screened hybrid HSE06 each relaxed all the atoms, at a fixed lattice. Each cell is a periodic stack of 200 to 350 atoms or so, and a charge's images are corrected for in a model of layered dielectrics. Each charge has the lowest form that a search found near that site with the charge kept at the defect. Where a level lies outside the stack's gap, one of its charges is only metastable, and may lie several eV over a form that gives its carrier to the bands. A layer's band edges are calculated apart, in the same functional on a k-mesh, and lined up by the potential at its inner atoms. They are the bulk material's, and lack a thin layer's confinement, though a monolayer's are those of the lone sheet. A crystal's have r²SCAN's shift from spin–orbit coupling, which nothing else has, and a glass's lie in the tails of its bands. Against 10 measured levels of dangling bonds at Si and SiC under SiO₂, HSE06 was 0.58 eV off on average (28% of the gap). That failed our check, as it did no better between like cases than predicting no change. On Si its +1/0 levels were on average 0.31 eV too low (28%), and its 0/−1 levels 0.13 eV too high (12%). On SiC those of a C adatom over a second-layer C, which may not be the measured centre, were 2.01 eV too high (62%). Against 46 measured levels of main-group defects in bulk crystals, placed in the middle of such stacks' channels, HSE06 gave a value for 43, and was 0.13 eV off on average (7% of the gap). That missed our marks, but beat predicting no change between like cases. Against 24 measured levels of transition metals placed likewise, HSE06 was 0.18 eV off on average (13% of the gap). That passed our check. Against 9 measured levels in insulators, which are less surely assigned, HSE06 gave a value for 7, and was 0.54 eV off on average (8% of the insulator's calculated gap), mostly too low. That missed our marks, but beat predicting no change between like cases. Against 36 measured valence offsets at insulators, HSE06 was 0.73 eV off on average (36% of their size), mostly too low. That missed our marks, but beat predicting no change between like cases. HSE06's isotropic hyperfine couplings were a median of 22% from 9 measured ones. That missed our marks, but beat predicting no change between like cases. On Al₂O₃ on As-terminated In₀.₅Ga₀.₅As(001): Its faces' As was allowed to bond to the film's metal but not to O, which sets a large dipole. Seven As atoms there are threefold. In HSE06 the film's bands, and probably its defects' levels with them, lie 1.7 eV lower against the channel than on a cation-terminated (001) face, and the barrier for electrons is 1.1 eV in place of 2.8. Measured barriers are nearer the latter."], "members": [{"member": "5.4 Å into the In₀.₅Ga₀.₅As from interface 2, the lower As-terminated (001) face of In₀.₅Ga₀.₅As under Al₂O₃ (at In25, which was bonded to four As)", "note": "In HSE06's charge +3, +2 and +1 a neighbouring As has moved into the vacant site and left its own, which makes another defect. So a level between such a charge and another joins two different defects.", "HSE06": 2.49, "HISS": 2.74, "r²SCAN": 2.97}, {"member": "8.4 Å into the In₀.₅Ga₀.₅As from interface 2, the lower As-terminated (001) face of In₀.₅Ga₀.₅As under Al₂O₃ (at In41, which was bonded to four As)", "note": "In HSE06's charge +3, +2, +1 and 0 a neighbouring As has moved into the vacant site and left its own, which makes another defect. So a level between such a charge and another joins two different defects. In charge 0 the atoms ended in different forms in HSE06 and r²SCAN, so part of their difference is one of structure. A cell of twice the area moves HSE06's energy of charge +1 by +0.18 eV, so the values aren't converged to better than that.", "HSE06": 3.03, "HISS": 3.26, "r²SCAN": 3.48}], "agreement": {"margin": 0.05, "all methods": {"on_each_member's_sign": {"agree": 2, "disagree": 0}, "on_each_pair's_order": {"agree": 1, "disagree": 0}}, "HISS against HSE06": {"on_each_member's_sign": {"agree": 2, "disagree": 0}, "on_each_pair's_order": {"agree": 1, "disagree": 0}, "mean_absolute_difference_as_percent_of_the_mean_size": 8.7, "mean_absolute_difference_in_changes_between_members_as_percent_of_their_mean_size": 3.7}, "r²SCAN against HSE06": {"on_each_member's_sign": {"agree": 2, "disagree": 0}, "on_each_pair's_order": {"agree": 1, "disagree": 0}, "mean_difference": 0.465, "mean_absolute_difference_as_percent_of_the_mean_size": 16.8, "mean_absolute_difference_in_changes_between_members_as_percent_of_their_mean_size": 5.6}}}]}